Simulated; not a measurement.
{"formula": "BaZn(SeO3)2", "space_group": "P2_1/c", "property": "band gap", "method": {"name": "HSE06, without phonons or spin–orbit coupling, but for the values that name the coupling", "program": "dft", "known_error": "In our tests on crystals other than halides to which it gave 4 to 6 eV, HSE06 missed 14 measured band gaps by 0.4 eV on average, nearly always too narrow, and 28 edges of absorption by as much, either way."}, "notes": ["HSE06's band edges were sought on its k-mesh, at points where the ground state's bands lie at or near their edges, and where its own levels pointed to a narrower gap. So a place that symmetry doesn't fix is usually taken from those bands, and is only rough.", "Coordinates of k are in the reciprocal axes of the conventional cell.", "The remaining notes are on the crystal's structure and ground state.", "A crystal with this formula and space group has been made, but this one began from another, predicted structure, and needn't have the same arrangement of atoms."], "structure": {"cell": {"a": 5.812, "b": 13.123, "c": 8.604, "beta": 92.92}, "sites": [["Ba", "4e", 0.21, 0.2003, 0.2045], ["Zn", "4e", 0.352, 0.6392, 0.5803], ["Se", "4e", 0.2483, 0.6324, 0.9489], ["Se", "4e", 0.2588, 0.0063, 0.7857], ["O", "4e", 0.009, 0.6754, 0.0288], ["O", "4e", 0.1556, 0.5785, 0.4168], ["O", "4e", 0.184, 0.6722, 0.7619], ["O", "4e", 0.3087, 0.1182, 0.8865], ["O", "4e", 0.4544, 0.7209, 1.0061], ["O", "4e", 0.4662, 0.0295, 0.2266]], "relaxed_in": "r²SCAN", "starting_structure": "a calculated one from the Alexandria database"}, "values": {"band_gap_eV": 5.73, "gap_type": "indirect, but nearly direct", "valence_top_at": "zone-boundary point k = (0.5, 0, 0)", "conduction_bottom_at": "near k = (0.45, 0, 0.29)", "least_direct_gap_eV": 5.76, "least_direct_gap_at": "near k = (0.46, 0, 0.16)", "band_gap_with_spin_orbit_eV": 5.72}, "measured": ["Measured on BaZn(SeO3)2 (phase not stated): optical gap 3.8 eV (monoclinic).", "Measured on BaZn(SeO3)2 (monoclinic): optical gap 3.8 eV."], "ground_state": {"method": "r²SCAN", "program": "dft", "energy_above_hull_meV_per_atom": 9, "band_gap_eV": 4.73, "magnetic_order": "none"}, "notes_on_the_results": {"notes": ["At their nearest, the two edges' k-points lie 0.22 Å⁻¹ apart.", "The gap with spin–orbit coupling is HSE06's, less the 0.01 eV that the coupling takes from the gap in r²SCAN on this structure.", "The remaining notes are on the crystal's structure and ground state.", "The crystal lies 9 meV per atom above another structure of this formula, one from the Materials Project in space group P2_1/c too but with its atoms arranged differently."]}, "run_times": {"this_property": ["HSE06 single point with band energies (40 atoms, 12 k-points, bands at 9 k-points): 1.9 min on 32 vCPUs (Intel Xeon).", "r²SCAN+SOC single point with band energies (40 atoms, 16 k-points, with a search for the band edges over many further k-points): 62 s on 16 vCPUs (Intel Xeon).", "Together these used 76 vCPU-minutes.", "Of these, the runs added for a study of the band edges with spin–orbit coupling (methods run: r²SCAN+SOC) used 17 vCPU-minutes.", "A calculation may also rest on runs that weren't added for it."]}}